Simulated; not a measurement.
{"formula": "Sr3Co2AmO8", "space_group": "P1", "property": "relaxed structure and formation energy", "method": {"name": "r²SCAN+U (U = 2.3 eV on Co)", "program": "dft", "known_error": "On oxides and halides with a U in our tests, it missed measured formation enthalpies by 0.03 eV per atom and volumes by 1% on average."}, "notes": ["DFT took every step of the relaxation. No distortion of lower symmetry was looked for, except any that an order of spins or orbitals brings, so the crystal may be unstable against one.", "The hull is built from a list of measured and predicted phases of these elements, in the same method. Most of those were relaxed by a learned potential and then loosely by DFT, which in a few left the potential's cell as it was.", "The energies of the metals with a U, and of O₂, F₂ and Cl₂, each have a shift that is fitted to measured formation enthalpies.", "The density takes Am's mass number as 243.", "A label such as Sr1 counts that element's sites, in the structure's order.", "Nearly all the compounds of Am from which the hull is built are copies of like elements' compounds, so a missing competing phase is likelier than usual.", "A partly filled 5f shell has several states in r²SCAN, and a calculation can end in one that is up to 0.1 eV per atom above the lowest, with another gap and another ranking of the magnetic orders. In our tests against measurement, r²SCAN bound trivalent americium too weakly, by about 0.8 eV for each Am atom, and tetravalent by 0.4. So it can make americium divalent where it really isn't.", "The moments on americium are the spins alone, without the orbital moment. In trivalent americium, the usual kind, the orbital moment cancels the spin, so americium may really have no moment.", "Americium has no stable isotope, so this crystal is radioactive.", "r²SCAN+U can choose the wrong magnetic order, or give one to a crystal that really has none.", "With a U, an order of the d orbitals can distort a crystal far more than it really does."], "caution": "Some of these results are doubtful; see the notes after them.", "values": {"formation_energy_eV_per_atom": -2.43, "energy_above_hull_meV_per_atom": 69, "band_gap_eV": 0.0, "states_at_fermi_level_per_eV_per_atom": 0.03, "unenhanced_sommerfeld_coefficient_mJ_per_K2_per_mol_of_atoms": 0.08, "density_g_per_cm3": 6.84, "volume_Å3_per_atom": 13.03, "magnetic_order": "ferromagnetic", "kind_of_order_is_decided_in_this_method": false, "net_moment_μB_per_formula_unit": 9.0, "formation_energy_with_spin_orbit_eV_per_atom": -2.457, "band_gap_with_spin_orbit_eV": 0.0, "states_at_fermi_level_with_spin_orbit_per_eV_per_atom": null, "dimensions_of_bonding": 3, "is_polar": true, "nearest_neighbours_Å": {"Co–O": 1.88, "Am–O": 2.18, "Sr–O": 2.39}, "neighbours": {"Sr1 and Sr3": "9 O at 2.39 to 2.84 Å", "Sr2": "9 O at 2.49 to 2.95 Å", "Co1": "6 O (5 at 1.93 to 2.09 and 1 at 2.38 Å) [CoO₆ octahedron, uneven bonds, angles 82 to 96°]", "Co2": "6 O at 1.88 to 2.01 Å [CoO₆ octahedron, angles 84 to 94°]", "Am": "7 O at 2.18 to 2.58 Å [2 more O at 3.21 to 3.30 Å]", "O1": "1 Co at 1.91 Å and 5 Sr at 2.47 to 2.84 Å", "O2, O3, O6 and O7": "2 Co at 1.88 to 1.98 Å (165 to 178° apart), 1 Am at 2.31 to 2.58 Å and 3 Sr at 2.51 to 2.81 Å", "O4": "1 Am at 2.18 Å, 1 Co at 2.38 Å and 4 Sr at 2.63 to 2.95 Å", "O5 and O8": "1 Co at 2.01 to 2.09 Å, 1 Am at 2.20 to 2.27 Å and 3 Sr at 2.39 to 2.83 Å"}, "shortest_distances_of_other_pairs_Å": {"Co–Am": 3.02, "Sr–Co": 3.18, "Sr–Am": 3.44, "Sr–Sr": 3.53, "Co–Co": 3.82}, "lowest_mixture_of_other_formulas": [{"formula": "Sr2AmO4", "space_group": "Pbam", "share_of_atoms": 0.5, "formation_energy_eV_per_atom": -3.168, "structure_is_by_analogy": true}, {"formula": "SrCo2O4", "space_group": "Pmmn", "share_of_atoms": 0.5, "formation_energy_eV_per_atom": -1.83, "structure_is_by_analogy": true}], "energy_above_that_mixture_meV_per_atom": 69}, "structure": {"cell": {"a": 5.425, "b": 5.445, "c": 6.744, "alpha": 66.29, "beta": 89.87, "gamma": 89.77}, "sites": [["Sr", "1a", 0, 0, 0], ["Sr", "1a", 0.001, 0.2939, 0.4291], ["Sr", "1a", 0.489, 0.7989, 0.4253], ["Co", "1a", 0.4932, 0.1498, 0.7091], ["Co", "1a", 0.9961, 0.6551, 0.7082], ["Am", "1a", 0.5305, 0.4764, 0.979], ["O", "1a", 0.0114, 0.8153, 0.3992], ["O", "1a", 0.2375, 0.3975, 0.7276], ["O", "1a", 0.2579, 0.8643, 0.743], ["O", "1a", 0.4713, 0.3586, 0.3244], ["O", "1a", 0.5143, 0.0478, 0.0416], ["O", "1a", 0.7372, 0.4253, 0.6979], ["O", "1a", 0.7506, 0.9007, 0.7138], ["O", "1a", 0.9426, 0.4837, 0.0298]], "relaxed_in": "r²SCAN+U (U = 2.3 eV on Co)", "before_relaxation": {"source": "a guess, made by putting other elements into another crystal's structure, with its cell estimated from like compounds, by learned potentials and a fit to DFT's volumes", "left_out_as_compressed": true, "compared_with": "the relaxed cell, which is over 3% larger"}}, "notes_on_the_results": {"notes": ["The values with spin–orbit coupling rest on a further run, with no atom moved and the spins started along c. All the others leave it out. With Pa to Cm we haven't tested the coupling's effect on the formation energy against measurement, and it can differ much between functionals and between programs. The states vary steeply with energy near the Fermi level, so their average can be far from the density at that level itself.", "The states at the Fermi level are averaged over about 0.1 eV. Its bands overlap so little that this average may be what gives it most of them, so they and the Sommerfeld coefficient are only rough.", "The crystal's relaxation began in space group Amm2 with 14 atoms in the primitive cell, and didn't keep that symmetry.", "Through its 9 O, Sr1 shares faces with 1 Sr, 4 Co and 1 Am, edges with 4 Sr and 2 Am, and corners with 8 Sr, 1 Co and 1 Am. Through its 9 O, Sr2 shares faces with 5 Sr and 4 Co, edges with 2 Sr and 1 Am, and corners with 4 Sr, 1 Co and 5 Am. Through its 9 O, Sr3 shares faces with 4 Sr, 4 Co and 1 Am, edges with 2 Sr and 1 Am, and corners with 8 Sr, 1 Co and 1 Am. Through its 6 O, Co1 shares faces with 6 Sr and 1 Am, an edge with 1 Am, and corners with 1 Sr, 4 Co (Co–O–Co 165 to 178°) and 1 Am. Through its 6 O, Co2 shares faces with 6 Sr and 1 Am, an edge with 1 Am, and corners with 2 Sr and 4 Co (Co–O–Co 165 to 178°). Through its 7 O, Am shares faces with 2 Sr and 2 Co, edges with 4 Sr and 2 Co, and corners with 7 Sr and 1 Co.", "The formation energy is relative to fcc Sr (ferromagnetic in r²SCAN, unlike the real metal; the moments lower that metal by about 8 meV per Sr atom), Co's fitted energy, distorted double hcp Am (antiferromagnetic in r²SCAN, unlike the real metal) and O₂'s fitted energy.", "No other structure of this formula was found to lie lower.", "The magnetic order is undecided, since the lowest states are too close to rank with confidence.", "Occupations of the d shells' natural orbitals, out of 1 for each spin, with U = 2.3 eV on Co: Co2, majority 1.00 × 2, 0.99, 0.70, 0.66 and minority 0.99 × 2, 0.32, 0.28, 0.16; Co1, majority 1.00 × 2, 0.99, 0.95, 0.89 and minority 0.99, 0.98, 0.18, 0.14, 0.09.", "The electrons with a U may settle in several states, and this is the lowest that a search found in this cell. The orbitals with a U have less symmetry than the starting structure, and the atoms were free to follow.", "Any gap is under 0.05 eV, as the valence and conduction bands touch or nearly do. They are at most 0.01 eV apart. r²SCAN puts the filled 5f levels of americium too high and the empty ones too low, which can close a gap, and then makes its magnetic order unreliable.", "With spin–orbit coupling any gap is at most 0.05 eV.", "The crystal comes out as a metal with its U, which suits insulators: a U favours moments, and an order of charges or orbitals that would open a gap can be missed."]}, "run_times": {"relaxation_and_ground_state": ["r²SCAN+U single point, 20 runs (14 atoms, spin-polarised): from 29 s (36 k-points, light settings) to 8.8 min (48 k-points) on 4 vCPUs (Intel Xeon), summing to 59 min.", "r²SCAN+U single point, 50 runs (spin-polarised): from 37 s (14 atoms, 120 k-points, light settings) to 9.9 min (28 atoms, 240 k-points) on 16 vCPUs (Intel Xeon), summing to 1.8 h.", "r²SCAN+U search for the lowest filling of the orbitals, 4 runs (14 atoms, spin-polarised, light settings): from 40 s (18 k-points) to 12 min (20 k-points) on 4 vCPUs (Intel Xeon), summing to 34 min.", "r²SCAN+U relaxation, 6 runs (spin-polarised): from 11 min (28 atoms, 60 k-points, 7 steps) to 1.8 h (14 atoms, 216 k-points, 16 steps) on 16 vCPUs (Intel Xeon), summing to 3.3 h.", "r²SCAN+U relaxation, 2 runs (28 atoms, 60 k-points, spin-polarised): 23 min (11 steps) and 55 min (12 steps) on 32 vCPUs (Intel Xeon).", "r²SCAN+U relaxation, with its SCF unconverged, 4 runs (spin-polarised): from 3.4 min (14 atoms, 120 k-points) to 21 min (14 atoms, 216 k-points, 4 steps) on 16 vCPUs (Intel Xeon), summing to 40 min.", "r²SCAN+U single point with band energies, 3 runs (14 atoms, 480 k-points, spin-polarised): from 6.2 min (bands at 45 k-points) to 7.6 min (bands at 598 k-points) on 16 vCPUs (Intel Xeon), summing to 21 min.", "r²SCAN+U single point with density of states (14 atoms, 144 k-points, 1,152-point k-mesh for the density of states, spin-polarised): 4.2 min on 16 vCPUs (Intel Xeon).", "r²SCAN+U+SOC single point with density of states (14 atoms, 144 k-points, 1,152-point k-mesh for the density of states): 35 min on 16 vCPUs (Intel Xeon).", "r²SCAN+U+SOC single point with band energies (14 atoms, 144 k-points, bands at 19 k-points): 12 min on 16 vCPUs (Intel Xeon).", "Together these used 160 vCPU-hours."]}}